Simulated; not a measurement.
{"formula": "Nb5Bi", "space_group": "Cmmm", "property": "surface energy and work function", "of": {"face": "(1 1 0)", "termination": "half a plane of Bi, with Nb at 0.77 Å beneath it as cut"}, "method": {"name": "r²SCAN on a slab", "program": "dft", "known_error": "In our r²SCAN tests, work functions were 0.2 eV too low on average and up to 0.7 (37 faces of 16 crystals), and five elements' mean surface energies within 21% of measurement; compounds' are untested."}, "notes": ["The surface stress is rough: in our test on one face of a metal, it went from 0.8 to 1.9 N/m with the mesh and the thickness.", "The cut leaves half of one plane on each side, and a face that ends in a whole plane can have very different values.", "The cut breaks 30.9 Nb–Nb (2.93 to 3.37 Å) and 23.2 Nb–Bi (2.92 to 3.24 Å) bonds per nm², for the two new faces together.", "The slab is bare and stoichiometric. A learned potential (PET-OMat) chose its cut and starting positions, from which r²SCAN relaxed it. A reconstruction may have been missed, and no other thickness was tried.", "The values leave out spin–orbit coupling."], "values": {"surface_energy_J_per_m2": 1.7, "work_function_eV": 4.24, "tensile_surface_stress_averaged_over_directions_N_per_m": 3.4, "outer_atoms_move_out_from_slab_middle_A": {"Bi": 0.04}}, "structure": {"cell": {"a": 4.649, "b": 13.854, "c": 3.543}, "sites": [["Nb", "2a", 0, 0, 0], ["Nb", "4i", 0, 0.3242, 0], ["Nb", "4j", 0, 0.1631, 0.5], ["Bi", "2c", 0.5, 0, 0.5]], "relaxed_in": "r²SCAN", "starting_structure": "a calculated one from the Alexandria database", "slab": {"atoms": 48, "thickness_A": 17.6, "surface_cell": {"a": 7.09, "b": 7.31, "gamma": 90.0}}}, "ground_state": {"method": "r²SCAN", "program": "dft", "energy_above_hull_meV_per_atom": 55, "magnetic_order": "none"}, "notes_on_the_results": {"notes": ["Another cut of this face gives 1.81 J/m², as the mean of its two sides."]}, "run_times": {"this_property": ["The learned potential PET-OMat, first guess at the structure, which DFT may not use (6 atoms): 11 s on 4 vCPUs (Intel Xeon).", "The learned potential PET-OMat, screening and relaxations of candidate slabs, 3 runs (at most 112 atoms): from 49 s (1 face) to 3.2 min (13 faces) on 16 vCPUs (AMD EPYC), summing to 5.0 min.", "r²SCAN relaxation in a fixed cell (12 atoms, 88 k-points, cell with vacuum, 4 steps): 31 s on 4 vCPUs (Intel Xeon 6975P-C).", "r²SCAN relaxation in a fixed cell, 4 runs (cell with vacuum): from 35 s (24 atoms, 55 k-points, 6 steps) to 87 s (30 atoms, 44 k-points, 6 steps) on 16 vCPUs (AMD EPYC), summing to 4.6 min.", "r²SCAN single point, 5 runs: from 45 s (12 atoms, 192 k-points, cell with vacuum) to 3.2 min (48 atoms, 64 k-points, cell with vacuum) on 4 vCPUs, summing to 8.5 min.", "r²SCAN single point, 5 runs: from 8 s (6 atoms, 1,920 k-points) to 1.7 min (60 atoms, 48 k-points, cell with vacuum) on 16 vCPUs, summing to 4.5 min.", "Together these used 4.4 vCPU-hours.", "These runs were for 5 cuts of its faces together."]}}